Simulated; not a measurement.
{"formula": "PbZrO3", "space_group": "Pbam", "property": "a dopant's or impurity's charge states, levels and formation energy", "of": {"defect": "interstitial As"}, "series": ["Guests between the atoms in PbZrO3 (Pbam)", "As between the atoms in different crystals"], "results": {"r²SCAN": {"method": {"name": "r²SCAN supercell at one k-point, searched from several starting structures in PBEsol, corrected for its size, and set against HSE06's band edges, with the energies of the states that are stable or nearly so from a larger supercell of 160 atoms", "program": "VASP 6.6.1 for the supercells and the alignment of the band edges, and our DFT code for the host's permittivities, gap in HSE06 and competing phases, with our own scripts for the search, the relaxations and the size correction", "known_error": "As it's run here, against 10 measured levels of interstitials (all in Si or Ge), this method was 0.08 eV off on average, or 7% of the gap (18% at worst), where guessing mid-gap is 27% off. Any that it didn't find in the gap (2) count as at its edge. That passed our mark. The tests of the method as it's run here weren't blind: the calculation, and our rules for which values count, were refined after results on those cases had been seen, though nothing was fitted to them. Formation energies were checked only for 8 interstitial 3d metals in Si, and were 0.43 eV (16%) from measured ones on average, and mostly too low.", "formation_energies": "They are VASP's, all lowered by 0.08 eV, which is our DFT code's difference from it on single points at a charge of +3, each with its own elements. That is because VASP's PAW files here are lighter."}, "values": {"host_band_gap_in_HSE06_eV": 3.85, "stable_charges": [5, 3, 2, -1, -3], "further_charges_may_be_stable": true, "transition_levels": [{"charges": "+5/+3", "above_valence_band_eV": 1.57, "below_conduction_band_eV": 2.28}, {"charges": "+3/+2", "above_valence_band_eV": 2.17, "below_conduction_band_eV": 1.68}, {"charges": "+2/-1", "above_valence_band_eV": 2.33, "below_conduction_band_eV": 1.53}, {"charges": "-1/-3", "above_valence_band_eV": 2.82, "below_conduction_band_eV": 1.03}], "formation_energy_with_fermi_level_at_valence_band_top_eV": {"+5": -5.87, "+4": -4.01, "+3": -2.73, "+2": -0.56, "+1": 1.79, "0": 4.14, "-1": 6.43, "-2": 9.75, "-3": 12.07}, "formation_energy_with_fermi_level_in_mid_gap_eV": 3.06, "growth_for_these_energies": {"favours_the_defect": "most", "chemical_potentials_from_elements_at_0_K_eV": {"As": -0.07}, "in_equilibrium_with": ["the phases into which the crystal would decompose, in its place", "solid Pb₃As₂ from Alexandria", "solid PbO from the Materials Project", "solid Pb₂As₂O₅ from the Materials Project"]}, "unpaired_electrons": {"+5": 0, "+3": 0, "+2": 1, "-1": 0, "-3": 0}, "capture_of_a_carrier": {"charge_before": 5, "captures": "electron", "zero_phonon_line_eV": 2.0, "relaxation_energy_eV": 0.84, "mean_phonon_energy_meV": 59, "huang_rhys_factor": 14.2, "classical_barrier_to_nonradiative_capture_eV": 0.4, "emission_peak_if_radiative_eV": 1.16, "emission_width_at_300_K_eV": 0.58}}, "bader_charges": {"method": "Bader's partition of r²SCAN's density in our DFT code, on VASP's structures and spins, in units of e. They are usually much smaller than formal charges.", "by_the_cell's_charge": {"+5": {"guest": 2.22, "nearest_neighbours": [{"element": "O", "count": 4, "mean_charge": -1.27, "in_the_perfect_crystal": -1.35}]}, "+3": {"guest": 1.42, "nearest_neighbours": [{"element": "O", "count": 2, "mean_charge": -1.29, "in_the_perfect_crystal": -1.35}]}, "+2": {"guest": 1.12, "nearest_neighbours": [{"element": "O", "count": 2, "mean_charge": -1.3, "in_the_perfect_crystal": -1.35}]}, "−1": {"guest": -0.35, "nearest_neighbours": [{"element": "O", "count": 2, "mean_charge": -1.29, "in_the_perfect_crystal": -1.35}]}, "−3": {"guest": -1.22, "nearest_neighbours": [{"element": "Pb", "count": 2, "mean_charge": 1.14, "in_the_perfect_crystal": 1.38}, {"element": "Zr", "count": 4, "mean_charge": 2.56, "in_the_perfect_crystal": 2.67}, {"element": "O", "count": 4, "mean_charge": -1.33, "in_the_perfect_crystal": -1.35}]}}}, "second_code": {"method": "Our DFT code repeated the stable states in r²SCAN as single points on VASP's structures and spins, with its own PAW files and its own energies of the elements. It then searched each for a lower electronic state, with the spin free and the atoms held. The structures, the band edges, any change in a larger supercell and any hydrogen-like estimate are taken from the first calculation, so those aren't checked.", "levels_above_valence_band": {"(+5/+3)": {"VASP_eV": 1.57, "dft_eV": 1.61, "difference_as_percent_of_the_gap": 0.9}, "(+3/+2)": {"VASP_eV": 2.17, "dft_eV": 2.21, "difference_as_percent_of_the_gap": 1.1}, "(+2/−1)": {"VASP_eV": 2.33, "dft_eV": 2.34, "difference_as_percent_of_the_gap": 0.4}, "(−1/−3)": {"VASP_eV": 2.82, "dft_eV": 2.81, "difference_as_percent_of_the_gap": -0.2}}, "formation_energy_from_the_elements_in_mid_gap": {"VASP_eV": 3.07, "dft_eV": 2.99, "difference_as_percent": -2.7}, "search_by_charge": {"+5": "It found no state more than 0.05 eV lower.", "+3": "It found no state more than 0.05 eV lower.", "+2": "It found no state more than 0.05 eV lower.", "−1": "It found no state more than 0.05 eV lower.", "−3": "It found no state more than 0.05 eV lower."}}, "g0w0": {"method": "Our DFT code ran G₀W₀ from r²SCAN, without spin–orbit coupling, on the host's own cell, with a k-mesh of 3×2×2, and on the defect's closed shells, with the supercell's 80 sites and one k-point. A closed shell's quasiparticle gives the level with the atoms held, and our own code corrects that for the cell's size, taking its charge as a point. VASP's energy of the relaxation that follows is added where an electron leaves, and subtracted where one arrives. A level that takes several electrons at once is the mean of its steps. These levels weren't converged in the cell's size or checked against measurements, and a d or f level can depend strongly on the functional from which G₀W₀ starts.", "host's_gap_eV": 4.21, "levels": {"(+5/+3)": {"r²SCAN's_level_as_percent_of_HSE06's_gap": 41, "G₀W₀'s_level_above_its_valence_band_eV": 1.66, "as_percent_of_its_gap": 39, "steps": [{"from_charge": 5, "to_charge": 4, "G₀W₀'s_level_with_the_atoms_held_eV": 2.81, "r²SCAN's_relaxation_energy_eV": 0.84, "change_in_a_larger_supercell_eV": 0.04}, {"from_charge": 3, "to_charge": 4, "G₀W₀'s_level_with_the_atoms_held_eV": 0.26, "r²SCAN's_relaxation_energy_eV": 0.9, "change_in_a_larger_supercell_eV": 0.14}]}, "(+3/+2)": {"r²SCAN's_level_as_percent_of_HSE06's_gap": 56, "G₀W₀'s_level_above_its_valence_band_eV": 2.24, "as_percent_of_its_gap": 53, "steps": [{"from_charge": 3, "to_charge": 2, "G₀W₀'s_level_with_the_atoms_held_eV": 2.84, "r²SCAN's_relaxation_energy_eV": 0.64, "change_in_a_larger_supercell_eV": 0.04}]}, "(−1/−3)": {"r²SCAN's_level_as_percent_of_HSE06's_gap": 73, "G₀W₀'s_level_above_its_valence_band_eV": 3.01, "as_percent_of_its_gap": 71, "steps": [{"from_charge": -1, "to_charge": -2, "G₀W₀'s_level_with_the_atoms_held_eV": 4.77, "r²SCAN's_relaxation_energy_eV": 1.04, "change_in_a_larger_supercell_eV": -0.14}, {"from_charge": -3, "to_charge": -2, "G₀W₀'s_level_with_the_atoms_held_eV": 1.71, "r²SCAN's_relaxation_energy_eV": 0.66, "change_in_a_larger_supercell_eV": 0.07}]}}}}, "HSE06": {"method": {"name": "HSE06 supercell at one k-point, with the atoms relaxed from where r²SCAN left them after a search in PBEsol, and corrected for its size, with r²SCAN's changes of energy in a larger supercell of 160 atoms", "program": "Our DFT code, after the semilocal runs in VASP 6.6.1, with our own scripts for the search, the relaxations and the size correction", "known_error": "As it's run here, against 9 measured levels of interstitials (all in Si or Ge), this method was 0.13 eV off on average, or 12% of the gap (28% at worst), where guessing mid-gap is 26% off. Any that it didn't find in the gap (2) count as at its edge. That missed our pass mark, since it lacked over a fifth of the levels. It gave no value for 1 more. The tests of the method as it's run here weren't blind: the calculation, and our rules for which values count, were refined after results on those cases had been seen, though nothing was fitted to them."}, "values": {"host_band_gap_eV": 3.93, "stable_charges": [5, 3, 2, -1, -3], "further_charges_may_be_stable": true, "transition_levels": [{"charges": "+5/+3", "above_valence_band_eV": 1.76, "below_conduction_band_eV": 2.16}, {"charges": "+3/+2", "above_valence_band_eV": 2.25, "below_conduction_band_eV": 1.67}, {"charges": "+2/-1", "above_valence_band_eV": 2.44, "below_conduction_band_eV": 1.49}, {"charges": "-1/-3", "above_valence_band_eV": 2.85, "below_conduction_band_eV": 1.07}]}}, "DD-RSH-CAM": {"method": {"name": "DD-RSH-CAM supercell at one k-point, with the atoms relaxed from where r²SCAN left them after a search in PBEsol, and corrected for its size, with r²SCAN's changes of energy in a larger supercell of 160 atoms", "program": "Our DFT code, after the semilocal runs in VASP 6.6.1, with our own scripts for the search, the relaxations and the size correction", "known_error": "As it's run here, against 9 measured levels of interstitials (all in Si or Ge), this method was 0.23 eV off on average, or 20% of the gap (54% at worst), and mostly too high, where guessing mid-gap is 26% off. Any that it didn't find in the gap (2) count as at its edge. That missed our pass mark, since it lacked over a fifth of the levels. It gave no value for 1 more. The tests of the method as it's run here weren't blind: the calculation, and our rules for which values count, were refined after results on those cases had been seen, though nothing was fitted to them."}, "values": {"stable_charges": null, "transition_levels": null}}}, "agreement": "The functionals r²SCAN and HSE06 agree that this defect can turn positive (a donor level) or negative (an acceptor level), and that it is stable at a charge of +5, +3, +2, −1 and −3. A level counts here however deep it is, and needn't dope the crystal. Further charges may be stable in each. The defect has no settled list of charges in DD-RSH-CAM. Of the levels that can be compared, (+5/+3) differs most: r²SCAN and HSE06 put it 41% and 45% of the way up their gaps, and differ by 4% of the gap. Levels that aren't settled in DD-RSH-CAM are left out of this comparison, and may differ more. These results aren't independent: the hybrids start from r²SCAN's structures and spins, or from each other's, and try no other charge, and r²SCAN takes HSE06's band edges.", "formation_energy_from_the_elements_in_mid_gap": {"about": "The guest comes from its element at 0 K, and any atom that it replaces returns to its own, so no compound limits their chemical potentials. The Fermi level is in the middle of HSE06's gap, and each method has its own lowest charge there. The elements have r²SCAN's structures and magnetic orders in each method, but for weak moments and moves worth under 0.05 eV, and any change that r²SCAN found in a larger supercell is added in each. Unless it's noted otherwise, the r²SCAN and rev-vdW-DF2 values are VASP's, shifted by our DFT code's difference from it on single points in r²SCAN. The HSE06 value comes from the same code and supercells as its levels, with no dispersion forces. The rev-vdW-DF2 value comes from single points in VASP on r²SCAN's structures and spins, at each charge within 0.5 eV of the lowest in r²SCAN. HSE06's and rev-vdW-DF2's formation energies haven't been checked against measurements.", "r²SCAN": {"program": "VASP, shifted towards our DFT code", "charge": 3, "energy_eV": 2.99}, "HSE06": {"program": "our DFT code", "charge": 3, "energy_eV": 2.92, "by_charge_with_fermi_level_at_valence_band_top_eV": {"+5": -6.49, "+3": -2.96, "+2": -0.71, "−1": 6.6, "−3": 12.3}}, "rev-vdW-DF2": {"program": "VASP, shifted towards our DFT code", "charge": 3, "energy_eV": 3.08}, "agreement": {"on_the_sign": "they agree", "spread_eV": 0.16, "spread_as_percent_of_the_mean_size": 5}}, "explaining_quantities": {"about": "These are for the first supercell, and the charges that came out stable, except those whose energy is only an estimate. Each functional relaxes from the last one's structure, and stops once it's predicted to gain under 8 meV more (16 in r²SCAN, after its first step), so distances may be a few hundredths of an Å off its own minimum, or still the last one's. One k-point can split bonds that should be equal, by as much as 6% for a soft centre in a narrow gap, and so a splitting of that size doesn't show a real distortion. A guest's move off its site may be false too. Orbitals are Kohn–Sham ones at the supercell's one k-point, which misses the band edges, and count from that functional's own valence-band top with no correction for the cell's charge, so they aren't transition levels. The nearest atoms needn't all be bonded.", "host_band_edges_on_r²SCAN's_structure_with_the_mean_potentials_aligned": {"r²SCAN": {"valence_band_top_eV": 0.0, "conduction_band_bottom_eV": 3.27}, "HSE06": {"valence_band_top_eV": -0.44, "conduction_band_bottom_eV": 3.41}}, "host_static_permittivity_in_r²SCAN_principal_values": [45.6, 101.4, 156.6], "r²SCAN": {"moments_and_shares": "within VASP's atomic spheres", "by_charge": {"+5": {"nearest_atoms_Å": {"O": [1.79, 1.8, 1.8, 1.82]}, "largest_move_of_a_host_atom_Å": 0.89, "the_cell's_moment_μB": 0, "highest_filled_orbital": {"eV": -0.3, "percent_on_the_guest": 0}, "lowest_empty_orbital": {"eV": 1.92, "percent_on_the_guest": 19}}, "+3": {"nearest_atoms_Å": {"O": [1.79, 1.8, 2.4, 2.43]}, "largest_move_of_a_host_atom_Å": 0.84, "the_cell's_moment_μB": 0, "highest_filled_orbital": {"eV": 0.26, "percent_on_the_guest": 15}, "lowest_empty_orbital": {"eV": 2.01, "percent_on_the_guest": 27}}, "+2": {"nearest_atoms_Å": {"O": [1.83, 1.83, 2.46, 2.47]}, "largest_move_of_a_host_atom_Å": 0.85, "the_cell's_moment_μB": 1, "moment_on_the_guest_μB": 0.23, "highest_filled_orbital": {"eV": 1.62, "percent_on_the_guest": 26}, "lowest_empty_orbital": {"eV": 2.23, "percent_on_the_guest": 27}}, "-1": {"nearest_atoms_Å": {"O": [2.14, 2.19], "Pb": [2.75, 2.76]}, "largest_move_of_a_host_atom_Å": 0.57, "the_cell's_moment_μB": 0, "highest_filled_orbital": {"eV": 1.53, "percent_on_the_guest": 26}, "lowest_empty_orbital": {"eV": 3.78, "percent_on_the_guest": 5}}, "-3": {"nearest_atoms_Å": {"Pb": [2.69, 2.7], "Zr": [2.79, 2.8, 2.82, 2.84], "O": [2.84, 2.85, 2.85, 2.86, 3.36]}, "largest_move_of_a_host_atom_Å": 0.99, "the_cell's_moment_μB": 0, "highest_filled_orbital": {"eV": 1.46, "percent_on_the_guest": 22}, "lowest_empty_orbital": {"eV": 3.77, "percent_on_the_guest": 0}}}}, "HSE06": {"moments_and_shares": "Hirshfeld's and Voronoi's, in our DFT code", "by_charge": {"+5": {"nearest_atoms_Å": {"O": [1.77, 1.78, 1.78, 1.8]}, "largest_move_of_a_host_atom_Å": 0.92, "the_cell's_moment_μB": 0, "highest_filled_orbital": {"eV": -0.38, "percent_on_the_guest": 0}, "lowest_empty_orbital": {"eV": 2.9, "percent_on_the_guest": 16}}, "+3": {"nearest_atoms_Å": {"O": [1.75, 1.75, 2.51, 2.53]}, "largest_move_of_a_host_atom_Å": 0.87, "the_cell's_moment_μB": 0, "highest_filled_orbital": {"eV": 0.23, "percent_on_the_guest": 14}, "lowest_empty_orbital": {"eV": 2.77, "percent_on_the_guest": 30}}, "+2": {"nearest_atoms_Å": {"O": [1.8, 1.81, 2.51, 2.52]}, "largest_move_of_a_host_atom_Å": 0.88, "the_cell's_moment_μB": 1, "moment_on_the_guest_μB": 0.33, "highest_filled_orbital": {"eV": 1.85, "percent_on_the_guest": 30}, "lowest_empty_orbital": {"eV": 2.94, "percent_on_the_guest": 30}}, "-1": {"nearest_atoms_Å": {"O": [2.12, 2.17], "Pb": [2.74, 2.74]}, "largest_move_of_a_host_atom_Å": 0.55, "the_cell's_moment_μB": 0, "highest_filled_orbital": {"eV": 1.76, "percent_on_the_guest": 31}, "lowest_empty_orbital": {"eV": 4.49, "percent_on_the_guest": 2}}, "-3": {"nearest_atoms_Å": {"Pb": [2.68, 2.68], "Zr": [2.78, 2.8, 2.82, 2.83], "O": [2.84, 2.84, 2.84, 2.85]}, "largest_move_of_a_host_atom_Å": 0.98, "the_cell's_moment_μB": 0, "highest_filled_orbital": {"eV": 1.68, "percent_on_the_guest": 28}, "lowest_empty_orbital": {"eV": 4.4, "percent_on_the_guest": 1}}}}, "DD-RSH-CAM": {"moments_and_shares": "Hirshfeld's and Voronoi's, in our DFT code", "by_charge": {"+5": {"is_settled": false, "nearest_atoms_Å": {"O": [1.76, 1.76, 1.77, 1.78]}, "largest_move_of_a_host_atom_Å": 0.98, "the_cell's_moment_μB": 0, "highest_filled_orbital": {"eV": -0.52, "percent_on_the_guest": 0}, "lowest_empty_orbital": {"eV": 3.68, "percent_on_the_guest": 16}}, "+3": {"is_settled": false, "nearest_atoms_Å": {"O": [1.74, 1.75, 2.48, 2.53]}, "largest_move_of_a_host_atom_Å": 0.86, "the_cell's_moment_μB": 0, "highest_filled_orbital": {"eV": 0.33, "percent_on_the_guest": 16}, "lowest_empty_orbital": {"eV": 3.5, "percent_on_the_guest": 30}}, "+2": {"is_settled": false, "nearest_atoms_Å": {"O": [1.78, 1.79, 2.51, 2.55]}, "largest_move_of_a_host_atom_Å": 0.88, "the_cell's_moment_μB": 1, "moment_on_the_guest_μB": 0.35, "highest_filled_orbital": {"eV": 2.13, "percent_on_the_guest": 31}, "lowest_empty_orbital": {"eV": 3.73, "percent_on_the_guest": 30}}, "+1": {"is_settled": false, "nearest_atoms_Å": {"O": [1.83, 1.84, 2.52, 2.57]}, "largest_move_of_a_host_atom_Å": 0.87, "the_cell's_moment_μB": 0, "highest_filled_orbital": {"eV": 2.22, "percent_on_the_guest": 30}, "lowest_empty_orbital": {"eV": 4.76, "percent_on_the_guest": 4}}, "-1": {"is_settled": false, "nearest_atoms_Å": {"O": [2.1, 2.16], "Pb": [2.75, 2.79]}, "largest_move_of_a_host_atom_Å": 0.53, "the_cell's_moment_μB": 0, "highest_filled_orbital": {"eV": 1.95, "percent_on_the_guest": 31}, "lowest_empty_orbital": {"eV": 4.94, "percent_on_the_guest": 1}}, "-3": {"is_settled": false, "nearest_atoms_Å": {"Pb": [2.71, 2.72], "Zr": [2.79, 2.81, 2.82, 2.85], "O": [2.83, 2.83, 2.84, 2.85]}, "largest_move_of_a_host_atom_Å": 0.99, "the_cell's_moment_μB": 0, "highest_filled_orbital": {"eV": 1.92, "percent_on_the_guest": 29}, "lowest_empty_orbital": {"eV": 4.93, "percent_on_the_guest": 1}}}}}, "structure": {"host": {"relaxed_in": "r²SCAN", "relaxed_by": "our DFT code", "cell": {"a": 5.916, "b": 11.826, "c": 8.22}, "sites": [["Pb", "4g", 0.2027, 0.1301, 0], ["Pb", "4h", 0.1936, 0.1242, 0.5], ["Zr", "8i", 0.2397, 0.3762, 0.2504], ["O", "4e", 0, 0, 0.2963], ["O", "4f", 0, 0.5, 0.2687], ["O", "4g", 0.1987, 0.9032, 0], ["O", "4h", 0.2235, 0.8446, 0.5], ["O", "8i", 0.0328, 0.2382, 0.2205]], "starting_structure": "a measured one from the Crystallography Open Database"}, "defect_in_r²SCAN": {"supercell_vectors_Å": [[-5.916, 0.0, 8.22], [5.916, 0.0, 8.22], [0.0, 11.826, 0.0]], "the_16_nearest_atoms_from_the_guest_by_charge_Å": {"+5": [["O", 1.27, -1.24, 0.21], ["O", -1.24, 1.18, 0.55], ["O", -1.23, -1.29, 0.22], ["O", 1.23, 1.29, 0.35], ["Pb", -0.23, 0.2, -2.53], ["Pb", -0.34, -0.1, 2.92], ["Zr", 3.07, 0.01, 0.38], ["Zr", -0.06, 3.12, 0.34], ["Zr", -3.14, 0.02, 0.37], ["Zr", -0.07, -3.14, 0.44], ["O", -0.39, 2.74, -1.69], ["O", -2.77, 0.3, -1.69], ["O", 0.11, -2.69, 2.46], ["O", 3.25, 0.33, -1.67], ["O", 0.25, -3.33, -1.65], ["O", -2.9, -0.24, 2.44]], "+3": [["O", -1.2, 1.31, 0.18], ["O", -1.17, -1.36, -0.13], ["O", 1.73, 1.65, 0.05], ["O", 1.82, -1.59, -0.28], ["Pb", 0.15, 0.16, -2.76], ["Pb", 0.22, -0.1, 2.76], ["Zr", -3.02, 0.03, -0.04], ["Zr", 0.19, -3.1, 0.0], ["Zr", 3.11, 0.07, -0.02], ["Zr", 0.25, 3.12, -0.05], ["O", -2.59, 0.31, -2.06], ["O", 0.37, -2.64, 2.03], ["O", -0.12, 2.77, -2.08], ["O", -2.9, -0.28, 2.01], ["O", 3.24, -0.25, 2.03], ["O", -0.03, 3.32, 2.01]], "+2": [["O", -1.18, -1.39, -0.14], ["O", -1.22, 1.35, 0.22], ["O", 1.79, 1.69, 0.08], ["O", 1.84, -1.61, -0.3], ["Pb", 0.19, 0.14, -2.76], ["Pb", 0.27, -0.1, 2.76], ["Zr", -2.99, 0.03, -0.04], ["Zr", 0.2, -3.09, 0.0], ["Zr", 3.1, 0.06, -0.02], ["Zr", 0.27, 3.1, -0.05], ["O", -2.53, 0.3, -2.07], ["O", 0.4, -2.63, 2.04], ["O", -0.08, 2.73, -2.09], ["O", -2.88, -0.3, 2.0], ["O", 3.21, -0.27, 2.03], ["O", 0.01, 3.3, 2.02]], "-1": [["O", 0.0, 0.01, 2.14], ["O", 0.0, 0.0, -2.19], ["Pb", 2.08, -1.8, -0.03], ["Pb", -2.09, 1.81, -0.03], ["Zr", -1.53, -1.48, 1.91], ["Zr", 1.52, 1.5, 1.91], ["Zr", -1.53, -1.48, -1.97], ["Zr", 1.52, 1.49, -1.97], ["O", -2.08, -2.19, -0.03], ["O", 2.07, 2.2, -0.03], ["O", -2.99, 0.04, 1.66], ["O", 2.99, -0.02, 1.66], ["O", -2.99, 0.04, -1.71], ["O", 2.99, -0.02, -1.72], ["O", -0.21, -3.08, 2.16], ["O", 0.19, 3.09, 2.17]], "-3": [["Pb", 0.06, 0.11, -2.69], ["Pb", -0.05, -0.11, 2.69], ["Zr", -2.79, 0.03, 0.02], ["Zr", 2.8, 0.0, 0.0], ["Zr", 0.02, -2.82, 0.01], ["Zr", 0.0, 2.84, 0.02], ["O", 1.99, -2.02, -0.05], ["O", -1.97, 2.06, 0.07], ["O", -2.04, -1.99, -0.16], ["O", 2.04, 2.0, 0.18], ["O", -0.17, -2.62, 2.1], ["O", 0.19, 2.68, -2.07], ["O", 2.71, 0.23, -2.05], ["O", -2.72, -0.26, 2.07], ["O", -3.03, 0.34, -2.02], ["O", 3.03, -0.29, 2.05]]}}}, "notes": {"on all the methods": ["The perfect crystal gains by a distortion that a defect or a carrier set off in another calculation, so it is probably unstable at 0 K. These numbers count from the undistorted form, and a state whose cell has taken up that distortion comes out too low.", "Charges from +5 to −3 were calculated, in a supercell of 80 atoms whose images lie 10.1 Å apart. There, at one mean-value k-point, away from Γ, VASP relaxed 239 defect structures with PBEsol, and then, with r²SCAN, the best at each charge that the defect held. A relaxation stops, often at its first step in the second functional, once it is predicted to gain under 4 meV more in the first or 8 meV in the second (16 after its first step), and that gain is counted. One that runs out of steps may have up to 50 meV left. The size correction (after Kumagai and Oba) uses a static permittivity of 46 to 157 by axis. Of the structures in PBEsol, 96 began from random places, at charges of +5, +4, +3, +2, +1, 0, −1 and −3, and five of these came to no usable end. Where PBEsol left other forms near the best there, the lowest few were relaxed in r²SCAN too. Last, 17 in PBEsol began from the best structure of a nearby charge. That stage, with its finds carried to nearby charges, lowered the first supercell's own state by 0.09 eV at +5. Since the first supercell's size can decide between close structures, one more of them, at a charge of −3, was relaxed in r²SCAN in a larger one too. So was one that came of relaxing a winner's structure at a nearby charge in the first supercell, at a charge of −2. For the charge −3 such a structure lies 0.18 eV (5% of HSE06's gap) below the earlier choice there, and 0.11 eV above it in the first supercell. It takes that one's place in both cells. A structure that was replaced didn't go on to the hybrids, in which it could be the lower.", "Only its likeliest places and some random ones were calculated, so a lower one may have been missed.", "A guest that takes a host atom's site, and leaves that atom between the others, can count as this defect too, but the search often misses such forms. The values aren't compared with those of the two as separate defects, which may cost less.", "Every value leaves out spin–orbit coupling, which in r²SCAN narrows the host's gap by 0.29 eV (9%).", "The host was relaxed with its symmetry kept. On a coarser k-mesh that both codes took, VASP's gap with the supercell's PAW files differs from our DFT code's in HSE06 by +0.016 eV (+0.4%), and in DD-RSH-CAM by +0.048 eV (+1.1%). The conduction-band bottom is set by our DFT code's gap, so depths below it from VASP's cells would change by as much against VASP's own.", "DD-RSH-CAM's share of exact exchange comes from the electronic permittivity in r²SCAN, and wasn't made self-consistent. Fitted to the screening in the random-phase approximation on r²SCAN's bands, its inverse range is 1.36 Å⁻¹.", "The search can still miss a lower structure. In 91 settled defects of a random sample, twelve further random starting structures at each charge that they held lowered the least energy at some Fermi level by over 0.1 eV in 11, in r²SCAN's first supercell. The median of those falls was 0.4 eV (17% of the gap), and the largest 1.9 eV. Counting unstable charges too, 27 of 424 states fell by over 0.1 eV. This record's values include no such further random structures.", "At a charge of +5, the stage with random starts replaced the search's earlier state, for a gain of under 0.5 eV. That earlier state didn't go on to any larger supercell or hybrid, where it could be the lower. ", "To scale any error here, 0.1 eV is 2.6% of this crystal's gap in HSE06. The tests and other runs of ours that the methods' notes cite mostly used earlier builds of the programs."], "on r²SCAN": ["Aligned by the mean electrostatic potential, HSE06's valence-band top lies 0.45 eV below r²SCAN's, and its conduction-band bottom 0.14 eV above r²SCAN's, whose gap is 3.27 eV with the supercell's settings. Unless it is said below, a deep level stays put while those edges move, so its depth changes by that edge's shift.", "With r²SCAN, VASP also relaxed the states that are stable or nearly so in a larger supercell, of 160 atoms whose images lie 14.4 Å apart, and corrected them likewise. That changed their energies by −0.18 eV at +5, −0.14 eV at +4, +0.01 eV at +3, +0.04 eV at +2, +0.03 eV at +1, 0.00 eV at 0, +0.06 eV at −1, −0.08 eV at −2 and −0.01 eV at −3. The results include those changes, while the structures and the relaxation that follows a capture are the first cell's. Any other charge takes the change of the nearest one that was repeated, or of that one's earlier structure where the larger cell chose another. Counting from the valence-band top, and with the structures that the larger cell chose, the first cell alone gave (+5/+3) at 1.48 eV; (+3/+2) at 2.13 eV; (+2/−1) at 2.32 eV; (−1/−3) at 2.86 eV.", "The level (+5/+3) takes more than one electron at once (negative U), and there the charge +4 lies 0.29 eV higher. The level (+2/−1) takes more than one electron at once, but there the charge +1 lies 0.02 eV higher and 0 lies 0.04 eV higher, so near that a negative U isn't shown. The level (−1/−3) takes more than one electron at once (negative U), and there the charge −2 lies 0.50 eV higher.", "At a charge of −3, it has 2 Pb at 2.69 Å, 4 Zr at 2.79 to 2.84 Å and 4 O at 2.85 Å, and 3 O atoms have moved 0.8 to 1.0 Å away from it. At a charge of −1, it has 2 O at 2.14 to 2.19 Å. At a charge of +2, with one unpaired electron and 31% of the atoms' spin on one As, it has 2 O at 1.83 Å, and 2 Pb atoms have moved 0.7 to 0.9 Å away from it. At a charge of +3, it has 2 O at 1.79 Å, and 2 Pb atoms have moved 0.7 to 0.8 Å away from it. At a charge of +5, it has 4 O at 1.79 to 1.82 Å, and one Pb atom has moved 0.9 Å away from it.", "These energies put the crystal 34 meV per atom above its competing phases of other formulas, so it is taken as level with them, which narrows the chemical potentials' range or fixes them. From its element at 0 K, whatever else that would form, it costs 0.06 eV less.", "At a charge of +5 the defect can capture an electron from the conduction-band bottom, which frees 2.00 eV. The atoms then move, by 4.1 amu^½ Å in mass-weighted distance, and give 0.84 eV to phonons, so the emission peaks at 1.16 eV. Of that relaxation, 0.30 eV is the correction for the cell's size, mostly for the ions' polarisation beyond it. The motion and its forces are only those within the cell. By the forces that set off that motion, the phonons' mean energy is 59 meV, and so the Huang–Rhys factor is 14. That makes the band 0.52 eV wide at half its height in the cold, and 0.58 eV at 300 K. The two states' parabolas cross 0.40 eV up, which is the classical barrier to capture without light. Any error in HSE06's gap passes into these energies. This capture is at the level (+5/+4), 1.86 eV above the valence-band top and 2.00 eV below the conduction-band bottom. That isn't among the levels above, since the state at a charge of +4 misses being stable by 0.29 eV where it comes nearest. In that state, with one unpaired electron and 45% of the atoms' spin on one As, one Pb and one O, it has 4 O at 1.83 to 1.90 Å, and one Pb atom has moved 0.9 Å away from it. Stiff modes rule the phonons' mean energy, so the Huang–Rhys factor is a lower bound. In our tests of an earlier version of this method in GaN, emission peaks were 0.15 to 0.9 eV too low, or 4 to 26% of its gap.", "At a charge of +1, −1, −2 and −3 at least one starting structure didn't settle, or moved atoms too far out for this cell, and is left out. At a charge of +5 the correction for the cell's size is 1.2 eV. It takes the charge as a point, and hasn't been tested here at so high a charge, so what rests on that state is less sure than usual. The search stops at a charge of −3, though the defect may have room for more electrons. So a level may be missing, and the formation energy too high where the Fermi level is high. Runs beyond it were made, but some didn't settle or moved atoms too far out for this cell.", "O₂ is taken as no richer than at 1000 K and 1 bar, and all else is at 0 K. With the Fermi level less than 1.17 eV above the valence-band top its energy is below zero, so it would form until it had pushed the Fermi level back.", "In such a compound of Pb, HSE06's gap may be too wide as well as too narrow, and the levels' depths err with it. The edges' error also passes into the formation energies of charged states, and of those with a shallow or localised carrier.", "The chemical potentials rest on energies at 0 K in r²SCAN, by our DFT code, of the elements, the host and any competing phases, each relaxed within its symmetry and searched for lower magnetic states in small cells. Those phases were picked from lists of known and predicted crystals by earlier calculations and learned potentials' estimates, so one may have been missed. Unmeasured cells that seem to be only the host with a little of the guest weren't counted.", "The potentials depend on a compound of which our lists have no measured structure. If it isn't really so stable, the defect would usually cost less.", "Only the nearest neighbours are listed, so longer bonds may be left out."], "on HSE06": ["Our DFT code then relaxed the perfect cell and nine of the defect's structures in HSE06, on the same lattice. The perfect cell's atoms moved by up to 0.05 Å, which gained 0.08 eV, and the defect's structures were given the same moves beforehand. The valence-band top and the gap of 3.92 eV are HSE06's by our DFT code for the crystal's own cell, whose atoms were relaxed likewise, but on a k-mesh and with its symmetry kept. That widened the gap by 0.07 eV.", "At each structure's end our DFT code searched for a lower electronic state, with the net spin free. The atoms were held in that search, so it can miss a state that is lower only once they have moved. For the states that count it found none more than 0.03 eV lower.", "With r²SCAN, VASP also relaxed the states that are stable or nearly so in a larger supercell, of 160 atoms whose images lie 14.4 Å apart, and corrected them likewise. That changed their energies by −0.18 eV at +5, −0.14 eV at +4, +0.01 eV at +3, +0.04 eV at +2, +0.03 eV at +1, 0.00 eV at 0, +0.06 eV at −1, −0.08 eV at −2 and −0.01 eV at −3. HSE06 wasn't run in that cell, and its energies at those charges are given the same changes. Any other charge takes the change of the nearest one that was repeated, or of that one's earlier structure where the larger cell chose another.", "As the Fermi level rises through the gap, the defect's charge goes from +5 to +3, then +2, then −1, then −3. (+5/+3) lies 1.76 eV above the valence-band top and 2.16 eV below the conduction-band bottom. It takes more than one electron at once (negative U), and there the charge +4 lies 0.32 eV higher. (+3/+2) lies 2.25 eV above the valence-band top and 1.67 eV below the conduction-band bottom. (+2/−1) lies 2.44 eV above the valence-band top and 1.49 eV below the conduction-band bottom. It takes more than one electron at once (negative U), and there the charge +1 lies 0.00 eV higher and 0 lies 0.14 eV higher. (−1/−3) lies 2.85 eV above the valence-band top and 1.07 eV below the conduction-band bottom. It takes more than one electron at once (negative U), and there the charge −2 lies 0.60 eV higher.", "Counting from the valence-band top, the study from r²SCAN's energies, in HSE06's gap of 3.85 eV on r²SCAN's structure, has (+5/+3) at 1.57 eV; (+3/+2) at 2.17 eV; (+2/−1) at 2.33 eV; (−1/−3) at 2.82 eV.", "At a charge of −3, it has 2 Pb at 2.68 Å, 4 Zr at 2.78 to 2.83 Å and 4 O at 2.84 Å, and 3 O atoms have moved 0.8 to 1.0 Å away from it. At a charge of −1, it has 2 O at 2.12 to 2.17 Å. At a charge of +2, with one unpaired electron and 33% of the atoms' spin on one As, it has 2 O at 1.81 Å, and 2 Pb atoms have moved 0.8 to 0.9 Å away from it. At a charge of +3, it has 2 O at 1.75 Å, and 2 Pb atoms have moved 0.8 to 0.9 Å away from it. At a charge of +5, it has 4 O at 1.77 to 1.80 Å, and one Pb atom has moved 0.9 Å away from it.", "The defect's own relaxation in HSE06 gained 0.09 eV at +5, 0.07 eV at +4, 0.10 eV at +3, 0.06 eV at +2, 0.05 eV at +1, 0.07 eV at 0, 0.07 eV at −1, 0.08 eV at −2 and 0.06 eV at −3.", "The following capture's numbers are only for information, and aren't settled, since one of its two states isn't counted as stable. At a charge of +4 the defect can capture a hole from the valence-band top, which frees 2.08 eV. The atoms then move, by 4.0 amu^½ Å in mass-weighted distance, and give 1.00 eV to phonons, so the emission peaks at 1.09 eV. Of that relaxation, 0.31 eV is the correction for the cell's size, mostly for the ions' polarisation beyond it. The motion and its forces are only those within the cell. By the forces that set off that motion, the phonons' mean energy is 56 meV, and so the Huang–Rhys factor is 18. That makes the band 0.56 eV wide at half its height in the cold, and 0.62 eV at 300 K. The two states' parabolas cross 0.30 eV up, which is the classical barrier to capture without light. Any error in HSE06's gap passes into these energies. This capture is at the level (+5/+4), 2.08 eV above the valence-band top and 1.84 eV below the conduction-band bottom. That isn't among the levels above, since the state at a charge of +4 misses being stable by 0.32 eV where it comes nearest. In that state, with one unpaired electron and 45% of the atoms' spin on one As, one Pb and one O, it has 4 O at 1.82 to 1.87 Å, and one Pb atom has moved 1.0 Å away from it.", "At a charge of +1, −1, −2 and −3 at least one starting structure didn't settle, or moved atoms too far out for this cell, and is left out. At a charge of +5 the correction for the cell's size is 0.1 eV. It takes the charge as a point, and hasn't been tested here at so high a charge, so what rests on that state is less sure than usual. The search stops at a charge of −3, though the defect may have room for more electrons. So a level may be missing where the Fermi level is high. Runs beyond it were made, but some didn't settle or moved atoms too far out for this cell.", "In such a compound of Pb, HSE06's gap may be too wide as well as too narrow, and the levels' depths err with it.", "Only the nearest neighbours are listed, so longer bonds may be left out."], "on DD-RSH-CAM": ["Our DFT code then relaxed the perfect cell and nine of the defect's structures in DD-RSH-CAM, on the same lattice. The perfect cell's atoms moved by up to 0.17 Å, which gained 0.35 eV, and the defect's structures were given the same moves beforehand. The valence-band top and the gap of 4.42 eV are DD-RSH-CAM's by our DFT code for the crystal's own cell, whose atoms were relaxed likewise, but on a k-mesh and with its symmetry kept. That widened the gap by 0.08 eV. DD-RSH-CAM's share of exact exchange falls from 100% at short range to 18% at long range, which is the inverse of the crystal's electronic permittivity, and is half way between at 0.4 Å. Where a band edge is made of d levels whose shell isn't full, DD-RSH-CAM's gap can be far too wide: by 1 to 3 eV in the monoxides from MnO to NiO (Liu et al., 2020, J. Phys.: Condens. Matter 32, 015502). In our tests it is 0.7 eV too wide in TiO₂, whose shell is empty, and in LiCoO₂, whose cobalt has no moment, it is 6.5 eV where HSE06 gives 4.2.", "At each structure's end our DFT code searched for a lower electronic state, with the net spin free. The atoms were held in that search, so it can miss a state that is lower only once they have moved. For the states that count it found none more than 0.03 eV lower.", "With r²SCAN, VASP also relaxed the states that are stable or nearly so in a larger supercell, of 160 atoms whose images lie 14.4 Å apart, and corrected them likewise. That changed their energies by −0.18 eV at +5, −0.14 eV at +4, +0.01 eV at +3, +0.04 eV at +2, +0.03 eV at +1, 0.00 eV at 0, +0.06 eV at −1, −0.08 eV at −2 and −0.01 eV at −3. DD-RSH-CAM wasn't run in that cell, and its energies at those charges are given the same changes. Any other charge takes the change of the nearest one that was repeated, or of that one's earlier structure where the larger cell chose another.", "Its levels in DD-RSH-CAM aren't settled, since the perfect crystal itself gains 0.34 eV in that hybrid, on r²SCAN's lattice, by the distortion that the defect sets off.", "Counting from the valence-band top, the study from r²SCAN's energies, in HSE06's gap of 3.9 eV, has (+5/+3) at 1.57 eV; (+3/+2) at 2.17 eV; (+2/−1) at 2.33 eV; (−1/−3) at 2.82 eV. That puts (+5/+3) 2.28 eV, (+3/+2) 1.68 eV, (+2/−1) 1.53 eV and (−1/−3) 1.03 eV below HSE06's conduction-band bottom.", "These further numbers aren't settled. By DD-RSH-CAM's own states, at +5, +4, +3, +2, +1, 0, −1, −2 and −3, (+5/+3) lies 2.18 eV below the conduction-band bottom, (+3/+2) lies 1.66 eV below the conduction-band bottom, (+2/+1) lies 1.49 eV below the conduction-band bottom, (+1/−1) lies 1.44 eV below the conduction-band bottom and (−1/−3) lies 1.23 eV below the conduction-band bottom."]}, "run_times": ["HSE06 single point, with a search for lower states, in our DFT code (80 atoms): 17 s on one H100.", "HSE06 relaxation, with a search for lower states, in our DFT code (80 atoms): 17 s on one H200.", "HSE06 band edges of the host in our DFT code (40 atoms): 43 s on 16 vCPUs (AMD EPYC).", "HSE06 relaxation of the host's own cell in our DFT code (40 atoms): 519 s on 8 vCPUs (Intel Xeon).", "HSE06 band edges of the host in our DFT code (40 atoms): 272 s on 8 vCPUs (Intel Xeon).", "HSE06 relaxation, with a search for lower states, in our DFT code, 10 runs (81 atoms): 1,094 to 3,285 s each on 8 vCPUs (AMD EPYC, Intel Xeon).", "DD-RSH-CAM single point, with a search for lower states, in our DFT code (80 atoms): 790 s on 8 vCPUs (AMD EPYC).", "DD-RSH-CAM relaxation, with a search for lower states, in our DFT code, 11 runs (80 to 81 atoms): 965 to 11,949 s each on 8 vCPUs (AMD EPYC, Intel Xeon).", "DD-RSH-CAM band edges of the host in our DFT code (40 atoms): 105 s on 16 vCPUs (AMD EPYC).", "DD-RSH-CAM relaxation of the host's own cell in our DFT code (40 atoms): 431 s on 8 vCPUs (AMD EPYC).", "DD-RSH-CAM band edges of the host in our DFT code (40 atoms): 444 s on 8 vCPUs (Intel Xeon).", "HSE06 single point, with a search for lower states, in our DFT code (81 atoms): 472 s on 8 vCPUs (Intel Xeon).", "HSE06 single point of a reference in our DFT code (2 atoms): 57 s on 8 vCPUs (AMD EPYC).", "r²SCAN single point, with a search for lower states, in our DFT code, 6 runs (80 to 81 atoms): 78 to 248 s each on 8 vCPUs (AMD EPYC, Intel Xeon).", "r²SCAN single point of a reference in our DFT code (2 atoms): 6 s on 8 vCPUs (AMD EPYC).", "G₀W₀ of the host in our DFT code (40 atoms): 79 s on 16 vCPUs (AMD EPYC).", "G₀W₀ of a doped supercell in our DFT code, 4 runs (81 atoms): 80 to 557 s each on 16 vCPUs (AMD EPYC, Intel Xeon)."]}